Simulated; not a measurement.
{"formula": "TlDy2CuS4", "space_group": "Cmcm", "property": "relaxed structure and formation energy", "method": {"name": "r²SCAN", "program": "our DFT code", "known_error": "On compounds of trivalent lanthanides with 4f in the core in our tests, it missed measured volumes by 1.5% and five formation enthalpies by 0.1 eV per atom on average. Its competing phases and elements may have used any of our builds. Put on one zero, their energies agreed within 0.13 meV per atom in nine of ten, but about one magnetic run in fifty ended in another state."}, "notes": ["A learned potential took the relaxation's first steps, and DFT finished it. No distortion of lower symmetry was looked for, except any that an order of spins or orbitals brings, so the crystal may be unstable against one.", "The values with spin–orbit coupling rest on a further run, with no atom moved. All the others leave it out. In our tests on six compounds, our DFT code and VASP differed by 0.01 eV per atom on average in the coupling's effect on the formation energy.", "The hull is built from a list of measured and predicted phases of these elements, in the same method. Most of those were relaxed by a learned potential and then loosely by DFT, which in a few left the potential's cell as it was.", "A label such as S1 counts that element's sites, in the structure's order.", "Our list of phases has no other structure of this formula, so none was compared.", "Dy is calculated as trivalent, with its 4f electrons held in the core, so their moment and levels are left out. Its PAW file is pslibrary's, regenerated with an added f projector that was set by agreement with VASP.", "Holding 4f in the core leaves false steps in formation energy from one lanthanide to the next. The energy above the hull mostly cancels these steps. A frozen 4f shell overstates the lanthanides' contraction. In our r²SCAN tests against measured cells, insulators' volumes were typically 2% too large with Pr or Nd and 1 to 2% too small with Dy to Tm, against 0.5% too large with Y, La or Lu.", "r²SCAN puts Cu's and Ag's filled d levels too high, so such a compound's gap is typically 0.6 to 1.1 eV too narrow, and can close.", "Its values with spin–orbit coupling are our DFT code's without it, plus the changes that VASP finds in r²SCAN, since our DFT code can't add it with our PAW files that hold 4f electrons in the core."], "values": {"formation_energy_eV_per_atom": -1.694, "energy_above_hull_meV_per_atom": 0, "band_gap_eV": 1.09, "gap_is_direct": false, "least_direct_gap_eV": 1.41, "density_g_per_cm3": 6.54, "volume_Å3_per_atom": 22.88, "magnetic_order_without_4f_moments": "none", "formation_energy_with_spin_orbit_eV_per_atom": -1.672, "band_gap_with_spin_orbit_eV": 1.07, "least_direct_gap_with_spin_orbit_eV": 1.39, "dimensions_of_bonding": 3, "is_polar": false, "nearest_neighbours_Å": {"Cu–S": 2.32, "Dy–S": 2.7, "Tl–S": 3.13}, "neighbours": {"Tl": "8 S (2 at 3.13, 4 at 3.28 and 2 at 3.72 Å) and 3 Cu (2 at 3.65 and 1 at 3.70 Å) [1 more S at 4.34 Å]", "Dy": "6 S (3 at 2.70, 1 at 2.75 and 2 at 2.81 Å) and 2 Cu at 3.27 Å [DyS₆ octahedron, angles 83 to 95°]", "Cu": "4 S (2 at 2.32 and 2 at 2.35 Å) and 4 Dy at 3.27 Å [CuS₄ tetrahedron, angles 108 to 114°]", "S1": "4 Dy at 2.81 Å and 2 Tl at 3.72 Å", "S2": "2 Cu at 2.35 Å (114° apart), 2 Dy at 2.70 Å and 2 Tl at 3.13 Å", "S3": "1 Cu at 2.32 Å, 3 Dy (2 at 2.70 and 1 at 2.75 Å) and 2 Tl at 3.28 Å"}, "shortest_distances_of_other_pairs_Å": {"Tl–Tl": 3.94, "Dy–Dy": 3.94, "Cu–Cu": 3.94}, "lowest_mixture_of_other_formulas": [{"formula": "TlDyS2", "space_group": "R-3m", "share_of_atoms": 0.5, "formation_energy_eV_per_atom": -1.734, "structure_is_from": "the Materials Project"}, {"formula": "DyCuS2", "space_group": "P2_1/c", "share_of_atoms": 0.5, "formation_energy_eV_per_atom": -1.614, "structure_is_by_analogy": true}], "energy_above_that_mixture_meV_per_atom": -20}, "structure": {"cell": {"a": 3.944, "b": 13.538, "c": 13.713}, "sites": [["Tl", "4c", 0, 0.1069, 0.25], ["Dy", "8f", 0, 0.3659, 0.0625], ["Cu", "4c", 0, 0.8337, 0.25], ["S", "4a", 0, 0, 0], ["S", "4c", 0, 0.4274, 0.25], ["S", "8f", 0, 0.262, 0.61]], "relaxed_in": "r²SCAN", "before_relaxation": {"source": "a calculated one from the Alexandria database", "space_group": "Cmcm", "cell": {"a": 3.96, "b": 13.615, "c": 13.778}, "sites": [["Tl", "4c", 0, 0.1079, 0.25], ["Dy", "8f", 0, 0.3662, 0.0629], ["Cu", "4c", 0, 0.8339, 0.25], ["S", "4a", 0, 0, 0], ["S", "4c", 0, 0.4282, 0.25], ["S", "8f", 0, 0.2614, 0.6094]]}}, "notes_on_the_results": {"notes": ["Through its 8 S, Tl shares faces with 2 Tl, edges with 10 Dy and 3 Cu, and corners with 2 Tl, 4 Dy and 2 Cu. Through its 6 S, Dy shares edges with 5 Tl, 5 Dy and 2 Cu, and corners with 2 Tl, 3 Dy (Dy–S–Dy 144 to 180°) and 1 Cu. Through its 4 S, Cu shares edges with 3 Tl and 4 Dy, and corners with 2 Tl, 2 Dy and 2 Cu (Cu–S–Cu 114°).", "The formation energy is relative to hcp Tl, hcp Dy (taken without spin, though weak 5d moments would lower that metal by about 20 meV per atom in r²SCAN with 4f frozen), fcc Cu and orthorhombic S₈.", "The relaxed crystal is itself among the listed phases, one from Alexandria.", "No moments survive from a start with parallel spins.", "The band gap is indirect, from Γ to the zone-boundary point k = (0, 1, 0). The least direct gap lies at the zone-boundary point k = (0, 1, 0). Here k is in the reciprocal axes of the conventional cell.", "In VASP's r²SCAN, the gap with spin–orbit coupling is 1.09 eV, against 1.11 eV without it."]}, "run_times": {"relaxation_and_ground_state": ["The learned potential PET-OMat, first guess at the structure, which DFT may not use (16 atoms): 8 s on 4 vCPUs (Intel Xeon).", "Our DFT code, r²SCAN single point (16 atoms, 24 k-points, spin-polarised): 24 s on 4 vCPUs (Intel Xeon).", "Our DFT code, r²SCAN relaxation (16 atoms, 24 k-points, 6 steps): 41 s on 4 vCPUs (Intel Xeon).", "Our DFT code, r²SCAN relaxation (16 atoms, 180 k-points, 2 steps): 14 s on 16 vCPUs (Intel Xeon).", "Our DFT code, r²SCAN single point with band energies (16 atoms, 24 k-points, bands at 82 k-points): 16 s on 16 vCPUs (Intel Xeon).", "Our DFT code, r²SCAN single point with band energies (16 atoms, 24 k-points, bands at 21 k-points): 37 s on 4 vCPUs (Intel Xeon)."]}}